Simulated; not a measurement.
{"formula": "Zr3Tc2Au", "space_group": "P4/mmm", "property": "Bader charges", "method": {"name": "r²SCAN, with Bader's analysis of the density", "program": "our DFT code", "known_error": "In our tests on over 100 crystals, our DFT code's and VASP's mean charges of an element differed by 0.01 e in the median, and by about 0.3 e at most, in perchlorates, where our DFT code's match a calculation with all the electrons."}, "notes": ["Sites are numbered by element in the order of the structure's list, and are given only where an element's atoms differ by 0.05 e or more.", "A Bader charge is not an oxidation state: in a salt it's usually smaller, and in an alloy it also counts how the atoms share the space.", "Our own script averages the atoms' charges, and gives any maximum of the density on a bond between two like atoms of a non-metal or metalloid to those atoms.", "Electrons between the atoms, as in an electride, count as an atom's unless the density has a maximum there.", "The values leave out spin–orbit coupling."], "structure": {"cell": {"a": 3.329, "c": 9.988}, "sites": [["Zr", "1a", 0, 0, 0], ["Zr", "2g", 0, 0, 0.3176], ["Tc", "2h", 0.5, 0.5, 0.1673], ["Au", "1d", 0.5, 0.5, 0.5]], "relaxed_in": "r²SCAN", "starting_structure": "a calculated one from the Open Quantum Materials Database"}, "values": {"mean_charges_e": {"Zr": 1.44, "Tc": -1.44, "Au": -1.44}, "charges_of_unlike_sites_e": {"Zr1": 1.39, "Zr2": 1.47}, "mean_basin_volumes_Å3": {"Zr": 13.9, "Tc": 22.2, "Au": 24.6}}, "ground_state": {"method": "r²SCAN", "program": "our DFT code", "energy_above_hull_meV_per_atom": 0, "magnetic_order": "none"}, "run_times": {"this_property": ["Our DFT code, r²SCAN single point with Bader charges (6 atoms, 768 k-points): 34 s on 4 vCPUs (Intel Xeon)."]}}